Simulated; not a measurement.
{"formula": "AgS2Cl", "space_group": "C2/m", "property": "spin–orbit splittings at the band edges", "method": {"name": "r²SCAN with spin–orbit coupling", "program": "dft", "known_error": "In our tests on 11 semiconductors with no atom heavier than tellurium, r²SCAN's split-off energies were typically 5% under the measured ones (in Carrier and Wei, arXiv:cond-mat/0403409), while its gaps are usually too narrow, and its spin splittings have had only one test against measurement (Sakano et al., arXiv:1205.3005)."}, "notes": ["The bands, and so the gap, were made self-consistent with spin–orbit coupling, with no atom moved.", "The crystal has an inversion, which with time reversal keeps every level twofold, so no band's spins are split.", "Coordinates of k are in the reciprocal axes of the conventional cell.", "The remaining notes are on the crystal's structure and ground state.", "r²SCAN+rVV10 puts Cu's and Ag's filled d levels too high, so such a compound's gap is typically 0.6 to 1.1 eV too narrow, and can close."], "structure": {"cell": {"a": 13.352, "b": 3.919, "c": 7.434, "beta": 113.02}, "sites": [["Ag", "2a", 0, 0, 0], ["Ag", "2d", 0, 0.5, 0.5], ["S", "4i", 0.1568, 0, 0.5321], ["S", "4i", 0.1881, 0, 0.3025], ["Cl", "4i", 0.411, 0, 0.1398]], "relaxed_in": "r²SCAN+rVV10", "starting_structure": "a calculated one from the Alexandria database"}, "values": {"r²SCAN_gap_without_the_coupling_eV": 0.53, "r²SCAN_gap_with_the_coupling_eV": 0.52, "valence_top_at": "zone-boundary point k = (1, 0, 0)", "conduction_bottom_at": "near k = (0.18, 0, 0.44)", "valence_spin_splitting_meV": 0, "valence_spin_splitting_coefficient_α_eV_Å": 0, "conduction_spin_splitting_meV": 0, "conduction_spin_splitting_coefficient_α_eV_Å": 0}, "ground_state": {"method": "r²SCAN+rVV10", "program": "dft", "energy_above_hull_meV_per_atom": 37, "magnetic_order": "none"}, "notes_on_the_results": {"notes": ["Without the coupling, neither edge is a threefold level that lies clear of the other bands, so no split-off energy is given.", "The remaining notes are on the crystal's structure and ground state.", "The crystal's relaxation began in space group P-1 with 8 atoms in the primitive cell, and ended within 0.03 Å of the higher symmetry of space group C2/m."]}, "run_times": {"this_property": ["r²SCAN single point (8 atoms, 72 k-points): 16 s on 4 vCPUs (Intel Xeon).", "r²SCAN single point (8 atoms, 240 k-points): 9 s on 16 vCPUs (Intel Xeon).", "r²SCAN single point with band energies (8 atoms, 160 k-points, bands at 371 k-points): 12 s on 16 vCPUs (Intel Xeon).", "r²SCAN single point with band energies, 2 runs (8 atoms, 160 k-points): 9 s (bands at 15 k-points) and 10 s (bands at 30 k-points) on 4 vCPUs (Intel Xeon).", "r²SCAN+SOC single point with band energies (8 atoms, 96 k-points, with a search for the band edges over many further k-points): 16 s on 16 vCPUs (Intel Xeon).", "Together these used 12 vCPU-minutes."]}}